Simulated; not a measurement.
{"formula": "Ta2WMn", "space_group": "Pmma", "property": "Bader charges", "method": {"name": "r²SCAN, with Bader's analysis of the density", "program": "our DFT code", "known_error": "In our tests on over 100 crystals, our DFT code's and VASP's mean charges of an element differed by 0.01 e in the median, and by about 0.3 e at most, in perchlorates, where our DFT code's match a calculation with all the electrons."}, "notes": ["A Bader charge is not an oxidation state: in a salt it's usually smaller, and in an alloy it also counts how the atoms share the space.", "Our own script averages the atoms' charges, and gives any maximum of the density on a bond between two like atoms of a non-metal or metalloid to those atoms.", "Electrons between the atoms, as in an electride, count as an atom's unless the density has a maximum there.", "The values leave out spin–orbit coupling."], "values": {"mean_charges_e": {"Ta": 0.71, "W": -0.79, "Mn": -0.64}, "mean_basin_volumes_Å3": {"Ta": 14.7, "W": 18.6, "Mn": 14.2}}, "structure": {"cell": {"a": 4.465, "b": 3.14, "c": 8.876}, "sites": [["Ta", "2e", 0.25, 0, 0.1148], ["Ta", "2e", 0.25, 0, 0.634], ["W", "2f", 0.25, 0.5, 0.3708], ["Mn", "2f", 0.25, 0.5, 0.8801]], "relaxed_in": "r²SCAN", "starting_structure": "a calculated one from the Alexandria database"}, "ground_state": {"method": "r²SCAN", "program": "our DFT code", "energy_above_hull_meV_per_atom": 60, "magnetic_order": "none"}, "run_times": {"this_property": ["Our DFT code, r²SCAN single point with Bader charges (8 atoms, 704 k-points): 58 s on 4 vCPUs (Intel Xeon)."]}}